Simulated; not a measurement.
{"formula": "Ba2AgAu3In4", "space_group": "P-4m2", "property": "orbital make-up of the electronic states", "method": {"name": "r²SCAN, with Löwdin's projections of the states", "program": "our DFT code", "known_error": "In our tests on 61 crystals, our DFT code and VASP agreed within 0.05 eV on a centre and 1 point on a share nine times in ten, but another choice of orbitals often changes a share by 10 to 60% of itself, and typically moves a centre by 0.1 eV, or by 0.3 for an early metal's d and 0.7 for a metal's p."}, "notes": ["Our DFT code projects the states on free atoms' orbitals, made orthogonal by Löwdin's method, and our own script averages over energy, so counts and shares are approximate.", "A shell's centre is the mean energy of the middle 80% of its filled states, over all its element's atoms, and its marks are the means around their 10% and 90% points. Its count includes its share of the bonds, so a formally empty shell has one too.", "Energies are from the Fermi level, and states are counted down to −12 eV, or −17 for Ba 5p, In 5s and In 5p. A shell may have gaps between its marks, so its centre is a mean and needn't be a level. Weight in a distant band can pull a mark far out, and the centre too.", "Densities of states are of both spins, and are converged to about 5%, except beside narrow peaks and in dips. Those at the Fermi level are averaged over about 0.1 eV, so beside a steep edge they take in its tail.", "The rest of the states lies in shells that aren't named, such as most elements' outer s, or in no orbital, as between the atoms. Most metals' empty p shells aren't projected on, so their neighbours' counts and shares take in part of that weight.", "The empty d shell of Ba is projected on for the shares, and not for the counts.", "The d shell of Ba is wide enough to take in part of the neighbours' states, so its weight at the Fermi level can be too high.", "These states are calculated without spin–orbit coupling, which would split Au 5d, Ba 5p and In 5p."], "structure": {"cell": {"a": 4.876, "c": 11.106}, "sites": [["Ba", "2g", 0, 0.5, 0.2464], ["Ag", "1a", 0, 0, 0], ["Au", "1b", 0.5, 0.5, 0], ["Au", "2g", 0, 0.5, 0.6293], ["In", "1c", 0.5, 0.5, 0.5], ["In", "1d", 0, 0, 0.5], ["In", "2g", 0, 0.5, 0.878]], "relaxed_in": "r²SCAN", "starting_structure": "a calculated one from the Alexandria database"}, "values": {"filled_shells": {"Ba 5p": {"electrons_per_atom": 6.0, "centre_eV": -13.79, "lower_mark_eV": -13.9, "upper_mark_eV": -13.5}, "Ag 4d": {"electrons_per_atom": 9.8, "centre_eV": -5.06, "lower_mark_eV": -5.7, "upper_mark_eV": -4.4}, "Au 5d": {"electrons_per_atom": 9.6, "centre_eV": -4.7, "lower_mark_eV": -5.5, "upper_mark_eV": -3.9}, "In 5s": {"electrons_per_atom": 1.5, "centre_eV": -5.39, "lower_mark_eV": -7.8, "upper_mark_eV": -1.5}, "In 5p": {"electrons_per_atom": 2.4, "centre_eV": -2.5, "lower_mark_eV": -6.5, "upper_mark_eV": -0.2}}, "states_at_the_fermi_level_per_eV_per_atom": 0.59, "mean_states_per_eV_per_atom_in_ranges_from_the_fermi_level": {"−1.5 to 0 eV": 0.45, "−0.3 to 0 eV": 0.62, "0 to 0.3 eV": 0.53, "0 to 1.5 eV": 0.43}, "shares_at_the_fermi_level_percent": {"In 5p": 55, "Ba 5d": 26, "Au 5d": 5, "In 5s": 4, "Ag 4d": 1, "the rest": 9}, "states_at_the_fermi_level_per_eV_per_atom_of_its_element": {"Ba 5d": 0.78, "Ag 4d": 0.065, "Au 5d": 0.096, "In 5s": 0.057, "In 5p": 0.8}}, "ground_state": {"method": "r²SCAN", "program": "our DFT code", "energy_above_hull_meV_per_atom": 12, "magnetic_order": "none"}, "notes_on_the_results": {"notes": ["Within 1.5 eV of the Fermi level the density of states, per eV and atom and averaged over about 0.1 eV, is highest (0.64) at −0.15 eV. Within 1.5 eV of the Fermi level it is lowest (0.32) at the lower end of that range."]}, "run_times": {"this_property": ["Our DFT code, r²SCAN single point with density of states, 2 runs (10 atoms, 196 k-points, 1,176-point k-mesh for the density of states): 38 to 40 s each on 16 vCPUs (AMD EPYC).", "Of these, the runs added for the analysis of the shells (methods run: r²SCAN) used 11 vCPU-minutes.", "Of these, the runs added for the analysis of the Fermi level (methods run: r²SCAN) used 10 vCPU-minutes.", "A calculation may also rest on runs that weren't added for it."]}}